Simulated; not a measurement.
{"material": "amorphous SiO₂/largely crystalline HfO₂ with an oxide layer of 75% Ti and 25% Y", "family": "dipole layers between amorphous silica and largely crystalline hafnia", "design": {"dopant": "Ti", "codopant": "Y", "share": 25}, "added_cations_1e14_per_cm2": {"Ti": 5.44, "Y": 1.81}, "method": "Learned potentials made this structure. NEP89 quenched the two films, and PET-MAD relaxed them, and then, with every mass set to 25 u, melted the middle of the stack at 5000 K, held it at 3200 K for 4.5 ps, cooled it to 1400 K in 9 ps and then to 100 K, and relaxed it. r²SCAN at 500 eV (PAW, Γ point, dipole correction) then relaxed it for up to 12 steps, towards 0.12 eV/Å. Atoms tagged 0 stayed where the potentials put them, and those tagged 2 moved as one body. The undoped stacks' and crystalline oxides' values were calculated beforehand in the DFT code, with the same PAW files. A threshold shift is the vacuum step of a blank, which is the same stack with a layer of HfO₂, less this stack's.", "check_against_measurements": "This method missed its check: for six elements, differences between mean shifts were 0.32 V off, where 0.25 was allowed and predicting no change gives 0.44. That supports a large change's direction, and not its size. The other quantities are unchecked. Measured with Ti alone, in other stacks: about +0.25 V for 1 nm of its oxide (Maeng et al., Applied Physics Letters 96, 082905, 2010). Measured with Y alone, in other stacks: −0.14 V for 0.1 nm of its oxide, and −0.22 V for 0.7 nm (Zheng et al., IEEE Transactions on Electron Devices, 2022).", "limits": "There is no silicon channel, gate metal or fixed charge, and the layer was put at the interface by hand. The potentials have no explicit long-range electrostatics. PET-MAD's energies favour large dipoles more than r²SCAN's do, so it probably exaggerates differences between layers. The slab's free faces can set its gap. The melt's height is fixed by an assumed volume for each oxide, which the added thickness mostly repeats.", "note": "This is one small glass. Its step scatters from glass to glass by 0.6 to 1.2 V, depending on the layer, so only the mean of many is a prediction. A state's shares are as the DFT code divides it among the atoms, and another division would give other shares.", "zero_of_the_shifts": "The blank only adds HfO₂ to HfO₂, which should shift nothing, yet its vacuum step lies 0.26 ± 0.05 V from that of the stack with no layer, for an unknown cause. So the zero of these shifts is unsure by about that much, and those from the blank were mostly more negative than the measured ones. This layer's mean shift is negative from the blank and positive from the stack with no layer, so the calculation doesn't show which way it moves a threshold.", "threshold_shift_of_all_cells_V": {"mean": -0.105, "standard_error": 0.063, "cells": 127, "mean_from_the_stack_with_no_layer": 0.158}, "r2SCAN": {"vacuum_step_hafnia_less_silica_eV": -1.823, "slab_gap_eV": 1.857, "highest_filled_state_shares": {"O": 0.93, "Si": 0.07, "Hf": 0.0, "Ti": 0.0, "Y": 0.0}, "lowest_empty_state_shares": {"O": 0.19, "Si": 0.01, "Hf": 0.0, "Ti": 0.79, "Y": 0.0}, "threshold_shift_V": 0.395, "largest_force_left_eV_per_angstrom": 0.093, "dopants": {"Ti": {"effective_coordination_number": 4.46, "oxygen_bond_angstrom": 1.885, "share_of_its_oxygens_on_Si": 0.33, "share_of_its_oxygens_on_Hf": 0.58}, "Y": {"effective_coordination_number": 5.22, "oxygen_bond_angstrom": 2.252, "share_of_its_oxygens_on_Si": 0.44, "share_of_its_oxygens_on_Hf": 0.33}}, "Si_O_Si_bridges": 40, "oxygens_on_one_Si": 16, "O_O_bonds": 0}, "structure_from_the_learned_potentials": {"cell_angstrom": [10.5, 10.5, 29.0], "elements": "O Si Si Si O O O Si O O O Si Si O Si O Si Si Si O Si O O Si O O O Si Si O O O O O Si O O Si O O Si O O O O Si O O Si O O O O Si O Si O O O Si Si O O Si O O O O O O O O O O O O O O O Hf O O O Hf O O O Hf O O Hf O Hf O O O O Hf O O O Hf O O Hf O O Hf Hf Hf O O O Hf O Hf O O O O O Hf Hf Hf Hf O O O Hf Hf O O Hf O O O Hf Hf Hf O Hf O O O O Ti O Ti O Ti O O O O Ti O O O O Ti Y O O Ti O Y O", "tags": "00111100000110111001000110100110001110100111110011010100111110001101111012212111111212121221211121122221122121122121221212122111122212221121222111111111111111111111111", "positions_angstrom": [[3.377, 3.662, 5.992], [4.443, 4.417, 6.976], [7.334, 6.747, 9.058], [3.774, 4.391, 15.488], [7.079, 9.105, 13.167], [0.969, 3.664, 14.023], [4.053, 10.207, 8.441], [3.452, 9.07, 7.438], [10.32, 10.194, 5.806], [0.429, 7.787, 7.089], [9.6, 4.135, 7.304], [5.886, 5.643, 11.502], [4.455, 10.204, 10.002], [0.727, 4.237, 5.349], [5.751, 8.62, 16.458], [3.439, 0.84, 10.606], [3.166, 8.62, 12.191], [1.226, 7.245, 8.438], [0.24, 4.218, 8.422], [1.612, 8.238, 15.21], [5.361, 7.169, 6.921], [0.87, 9.965, 8.261], [9.397, 2.346, 5.315], [9.782, 7.462, 10.739], [0.719, 0.966, 10.337], [4.699, 8.564, 6.534], [7.451, 2.103, 10.712], [9.644, 3.925, 5.717], [10.428, 0.563, 8.936], [4.371, 8.572, 13.302], [8.909, 0.435, 9.678], [4.219, 6.012, 6.854], [7.773, 5.666, 7.948], [6.551, 6.678, 5.929], [2.037, 0.779, 11.387], [4.968, 2.916, 10.629], [10.264, 3.539, 9.853], [0.819, 9.331, 6.761], [3.466, 5.942, 15.054], [2.749, 7.837, 8.276], [1.814, 3.294, 6.195], [8.537, 7.704, 9.639], [2.122, 9.899, 12.265], [3.955, 1.197, 14.554], [4.756, 4.416, 16.738], [5.893, 8.077, 13.586], [6.019, 4.172, 6.584], [0.948, 5.666, 8.534], [7.242, 0.909, 9.402], [6.942, 1.403, 8.001], [9.992, 1.498, 7.683], [9.791, 5.963, 11.353], [1.41, 1.772, 5.785], [3.921, 4.05, 10.091], [2.364, 9.515, 6.31], [7.235, 5.285, 6.439], [6.974, 5.94, 10.391], [1.719, 1.939, 12.435], [0.615, 7.804, 9.854], [5.233, 2.158, 14.355], [6.198, 2.73, 11.61], [4.112, 3.984, 8.501], [5.928, 7.349, 8.449], [10.37, 1.303, 6.101], [4.447, 5.446, 10.858], [9.856, 8.68, 14.582], [1.483, 3.366, 7.793], [9.817, 8.364, 12.136], [4.008, 8.825, 10.79], [5.944, 1.84, 12.907], [2.445, 3.914, 10.594], [8.346, 4.826, 5.322], [7.073, 4.883, 14.802], [3.36, 5.518, 21.867], [10.359, 0.267, 21.864], [1.648, 7.051, 20.036], [6.858, 8.045, 21.677], [6.99, 0.377, 18.534], [4.934, 6.662, 20.031], [7.578, 0.964, 16.605], [8.881, 9.666, 19.965], [10.075, 6.299, 18.78], [1.664, 1.621, 19.788], [10.36, 4.044, 23.253], [0.389, 3.728, 17.961], [8.608, 2.75, 23.624], [7.007, 5.406, 17.819], [1.609, 1.381, 22.147], [6.1, 7.689, 15.141], [5.108, 8.003, 23.632], [3.36, 4.043, 23.25], [8.712, 0.172, 15.118], [5.111, 1.38, 22.147], [3.299, 6.635, 18.02], [2.934, 4.376, 19.162], [5.007, 1.378, 20.082], [3.358, 2.792, 21.664], [6.826, 2.179, 19.46], [9.195, 8.382, 17.434], [1.613, 5.19, 23.684], [3.359, 0.265, 21.861], [8.609, 6.636, 22.164], [1.608, 2.75, 23.618], [4.132, 8.498, 16.632], [1.431, 5.558, 18.551], [8.61, 10.447, 23.681], [10.36, 5.52, 21.871], [0.076, 9.682, 16.385], [10.358, 9.3, 23.26], [10.347, 2.033, 18.893], [8.171, 7.243, 19.727], [5.109, 2.749, 23.619], [10.352, 2.796, 21.666], [7.004, 9.003, 19.596], [5.11, 5.189, 23.682], [3.563, 8.04, 19.556], [10.35, 8.047, 21.678], [8.607, 8.004, 23.639], [9.161, 3.268, 15.611], [6.858, 2.793, 21.664], [4.97, 9.31, 19.69], [8.609, 1.383, 22.15], [5.097, 5.342, 18.45], [5.112, 6.632, 22.16], [6.861, 4.042, 23.252], [1.083, 9.096, 18.129], [6.209, 10.104, 16.139], [2.455, 3.492, 15.942], [2.096, 1.952, 14.48], [3.359, 9.298, 23.256], [6.861, 5.518, 21.869], [1.61, 10.446, 23.678], [0.288, 4.418, 15.761], [5.108, 10.445, 23.679], [1.607, 8.004, 23.631], [8.611, 5.191, 23.685], [10.204, 8.301, 19.44], [3.467, 2.597, 19.686], [6.86, 9.298, 23.258], [1.341, 6.003, 16.632], [1.61, 6.633, 22.161], [6.86, 0.265, 21.864], [3.357, 8.043, 21.676], [10.462, 5.978, 14.018], [4.44, 3.624, 14.211], [7.7, 4.219, 16.286], [6.054, 0.002, 10.172], [8.749, 9.79, 13.525], [2.126, 7.394, 12.501], [0.588, 7.621, 13.639], [5.362, 3.669, 19.402], [6.151, 6.688, 12.71], [6.558, 4.254, 12.118], [9.267, 0.684, 12.415], [2.823, 7.238, 16.143], [9.311, 3.374, 12.327], [1.119, 0.627, 15.453], [6.547, 8.0, 17.766], [6.388, 2.206, 15.473], [9.388, 2.001, 11.223], [8.412, 5.203, 13.218], [9.735, 0.796, 17.5], [8.733, 1.95, 20.05], [8.43, 6.709, 17.835], [7.529, 2.776, 17.698], [0.857, 4.374, 11.864], [9.096, 5.602, 16.45]]}, "structure_after_r2SCAN": {"cell_angstrom": [10.5, 10.5, 29.0], "elements": "O Si Si Si O O O Si O O O Si Si O Si O Si Si Si O Si O O Si O O O Si Si O O O O O Si O O Si O O Si O O O O Si O O Si O O O O Si O Si O O O Si Si O O Si O O O O O O O O O O O O O O O Hf O O O Hf O O O Hf O O Hf O Hf O O O O Hf O O O Hf O O Hf O O Hf Hf Hf O O O Hf O Hf O O O O O Hf Hf Hf Hf O O O Hf Hf O O Hf O O O Hf Hf Hf O Hf O O O O Ti O Ti O Ti O O O O Ti O O O O Ti Y O O Ti O Y O", "tags": "00111100000110111001000110100110001110100111110011010100111110001101111012212111111212121221211121122221122121122121221212122111122212221121222111111111111111111111111", "positions_angstrom": [[3.377, 3.662, 5.992], [4.443, 4.417, 6.976], [7.341, 6.772, 9.039], [3.782, 4.774, 15.34], [7.024, 9.31, 13.066], [1.021, 4.034, 13.893], [4.053, 10.207, 8.441], [3.452, 9.07, 7.438], [10.32, 10.194, 5.806], [0.429, 7.787, 7.089], [9.6, 4.135, 7.304], [5.891, 5.778, 11.504], [4.464, 10.295, 9.989], [0.727, 4.237, 5.349], [5.703, 9.075, 16.322], [3.451, 0.944, 10.576], [3.133, 8.765, 12.147], [1.226, 7.245, 8.438], [0.24, 4.218, 8.422], [1.634, 8.658, 14.993], [5.361, 7.169, 6.921], [0.87, 9.965, 8.261], [9.397, 2.346, 5.315], [9.742, 7.54, 10.695], [0.734, 1.057, 10.291], [4.699, 8.564, 6.534], [7.473, 2.205, 10.703], [9.644, 3.925, 5.717], [10.428, 0.563, 8.936], [4.299, 8.816, 13.293], [8.906, 0.467, 9.667], [4.219, 6.012, 6.854], [7.773, 5.666, 7.948], [6.551, 6.678, 5.929], [2.04, 0.919, 11.346], [4.992, 3.009, 10.636], [10.257, 3.572, 9.845], [0.819, 9.331, 6.761], [3.457, 6.312, 14.883], [2.749, 7.837, 8.276], [1.814, 3.294, 6.195], [8.535, 7.767, 9.568], [2.064, 10.022, 12.192], [3.957, 1.507, 14.596], [4.793, 4.834, 16.57], [5.833, 8.298, 13.506], [6.019, 4.172, 6.584], [0.948, 5.666, 8.534], [7.256, 0.983, 9.394], [6.96, 1.509, 8.002], [9.992, 1.498, 7.683], [9.742, 6.06, 11.347], [1.41, 1.772, 5.785], [3.947, 4.13, 10.082], [2.364, 9.515, 6.31], [7.235, 5.285, 6.439], [7.009, 6.019, 10.408], [1.745, 2.099, 12.382], [0.61, 7.812, 9.84], [5.212, 2.463, 14.301], [6.236, 2.866, 11.595], [4.112, 3.984, 8.501], [5.928, 7.349, 8.449], [10.37, 1.303, 6.101], [4.478, 5.528, 10.814], [9.851, 9.025, 14.481], [1.483, 3.366, 7.793], [9.783, 8.512, 12.034], [4.008, 8.921, 10.772], [5.946, 2.0, 12.904], [2.462, 3.997, 10.552], [8.346, 4.826, 5.322], [6.918, 5.418, 14.72], [3.302, 6.09, 21.64], [10.301, 0.839, 21.637], [1.621, 7.589, 19.819], [6.801, 8.618, 21.45], [6.91, 0.904, 18.357], [4.868, 7.215, 19.805], [7.562, 1.385, 16.458], [8.836, 10.203, 19.743], [10.051, 6.811, 18.611], [1.584, 2.165, 19.588], [10.302, 4.616, 23.025], [0.331, 4.221, 17.725], [8.55, 3.323, 23.397], [6.935, 5.925, 17.707], [1.552, 1.953, 21.919], [6.017, 8.032, 15.091], [5.051, 8.575, 23.405], [3.302, 4.615, 23.022], [8.698, 0.527, 15.014], [5.053, 1.952, 21.919], [3.238, 7.111, 17.804], [2.897, 4.894, 18.955], [4.951, 1.914, 19.855], [3.3, 3.364, 21.436], [6.774, 2.728, 19.246], [9.143, 8.878, 17.281], [1.555, 5.763, 23.456], [3.302, 0.837, 21.634], [8.552, 7.208, 21.937], [1.551, 3.322, 23.39], [4.087, 8.991, 16.552], [1.391, 6.08, 18.353], [8.552, 11.019, 23.453], [10.302, 6.092, 21.644], [0.03, 10.124, 16.223], [10.301, 9.872, 23.032], [10.268, 2.547, 18.693], [8.17, 7.76, 19.596], [5.052, 3.321, 23.391], [10.294, 3.368, 21.438], [6.955, 9.533, 19.434], [5.052, 5.762, 23.455], [3.503, 8.605, 19.294], [10.293, 8.619, 21.45], [8.549, 8.576, 23.412], [9.035, 3.984, 15.118], [6.8, 3.366, 21.437], [4.924, 9.842, 19.52], [8.551, 1.956, 21.922], [5.001, 5.852, 18.273], [5.054, 7.204, 21.933], [6.803, 4.615, 23.025], [1.064, 9.594, 17.958], [6.2, 10.531, 15.938], [2.462, 3.91, 15.843], [2.135, 2.328, 14.391], [3.302, 9.871, 23.028], [6.804, 6.091, 21.642], [1.553, 11.018, 23.45], [0.3, 4.876, 15.602], [5.051, 11.018, 23.451], [1.549, 8.576, 23.404], [8.554, 5.764, 23.457], [10.163, 8.82, 19.263], [3.408, 3.103, 19.454], [6.802, 9.87, 23.031], [1.316, 6.482, 16.423], [1.552, 7.205, 21.933], [6.803, 0.838, 21.637], [3.299, 8.616, 21.448], [10.414, 6.33, 13.999], [4.396, 3.919, 14.075], [7.59, 4.77, 16.171], [6.061, 0.093, 10.163], [8.68, 10.04, 13.46], [2.105, 7.532, 12.428], [0.54, 7.926, 13.493], [5.308, 4.195, 19.22], [6.007, 6.913, 12.633], [6.575, 4.387, 12.141], [9.328, 0.797, 12.332], [2.838, 7.681, 15.915], [9.375, 3.452, 12.275], [1.097, 1.068, 15.353], [6.517, 8.506, 17.639], [6.382, 2.662, 15.384], [9.421, 2.142, 11.14], [8.484, 5.214, 13.282], [9.692, 1.283, 17.315], [8.665, 2.471, 19.85], [8.381, 7.203, 17.711], [7.634, 3.263, 17.507], [0.876, 4.562, 11.755], [9.045, 6.055, 16.393]]}, "run_times": ["melt and quench of 2 cells with the learned potential PET-MAD, 64 runs (167 atoms): 3,027 to 7,310 s each on 4 vCPUs (AMD EPYC, Intel Xeon).", "r²SCAN relaxation, 128 runs (167 atoms): 113 to 884 s each on 16 vCPUs (AMD EPYC, Intel Xeon).", "HSE06 single point, 4 runs (167 atoms): 478 to 940 s each on 16 vCPUs (AMD EPYC, Intel Xeon)."]}